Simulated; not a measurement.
{"formula": "Au4In", "space_group": "Imma", "property": "relaxed structure and formation energy", "method": {"name": "r²SCAN", "program": "dft", "known_error": "On alloys and other crystals with few anions or none in our tests, it missed measured formation enthalpies by 0.05 eV per atom and volumes by 1.5% on average. Its competing phases and elements may have used any of our builds. Put on one zero, their energies agreed within 0.13 meV per atom in nine of ten, but about one magnetic run in fifty ended in another state."}, "notes": ["A learned potential took the relaxation's first steps, and DFT finished it. No distortion of lower symmetry was looked for, except any that an order of spins or orbitals brings, so the crystal may be unstable against one.", "The values with spin–orbit coupling rest on a further run, with no atom moved. All the others leave it out.", "The hull is built from a list of measured and predicted phases of these elements, in the same method. Most of those were relaxed by a learned potential and then loosely by DFT, which in a few left the potential's cell as it was.", "In our tests the cohesive energies of 22 transition metals missed by 0.4 eV per atom on average, and a compound carries its elements' errors in proportion.", "The states at the Fermi level are averaged over about 0.1 eV.", "A label such as Au1 counts that element's sites, in the structure's order.", "The formation energy is relative to fcc Au and tetragonal In."], "values": {"formation_energy_eV_per_atom": -0.096, "energy_above_hull_meV_per_atom": 18, "cohesive_energy_eV_per_atom": 3.31, "band_gap_eV": 0.0, "states_at_fermi_level_per_eV_per_atom": 0.26, "unenhanced_sommerfeld_coefficient_mJ_per_K2_per_mol_of_atoms": 0.61, "density_g_per_cm3": 16.14, "volume_Å3_per_atom": 18.58, "magnetic_order": "none", "formation_energy_with_spin_orbit_eV_per_atom": -0.095, "band_gap_with_spin_orbit_eV": 0.0, "states_at_fermi_level_with_spin_orbit_per_eV_per_atom": 0.27, "dimensions_of_bonding": 3, "is_polar": false, "nearest_neighbours_Å": {"Au–Au": 2.78, "Au–In": 2.85}, "neighbours": {"Au1": "8 Au (2 at 2.86, 4 at 2.92 and 2 at 2.93 Å) and 4 In at 3.06 Å [cuboctahedron]", "Au2": "10 Au (8 at 2.92 and 2 at 3.57 Å) and 3 In (2 at 2.94 and 1 at 3.07 Å)", "Au3": "8 Au (7 at 2.78 to 3.03 and 1 at 3.57 Å) and 3 In (2 at 2.85 and 1 at 3.37 Å)", "In": "13 Au at 2.85 to 3.37 Å"}, "lowest_mixture_of_other_formulas": [{"formula": "Au10In3", "space_group": "P6_3/m", "share_of_atoms": 0.52, "formation_energy_eV_per_atom": -0.131, "structure_is_from": "the Materials Project"}, {"formula": "Au5In", "space_group": "R32", "share_of_atoms": 0.48, "formation_energy_eV_per_atom": -0.095, "structure_is_from": "Alexandria"}], "energy_above_that_mixture_meV_per_atom": 18}, "structure": {"cell": {"a": 4.205, "b": 5.861, "c": 15.078}, "sites": [["Au", "4a", 0, 0, 0], ["Au", "4e", 0, 0.25, 0.407], ["Au", "8h", 0, 0.0084, 0.1897], ["In", "4e", 0, 0.25, 0.6106]], "relaxed_in": "r²SCAN", "before_relaxation": {"source": "a calculated one from the Alexandria database", "space_group": "Imma", "cell": {"a": 4.293, "b": 5.831, "c": 15.293}, "sites": [["Au", "4a", 0, 0, 0], ["Au", "4e", 0, 0.25, 0.4058], ["Au", "8h", 0, 0.0069, 0.1906], ["In", "4e", 0, 0.25, 0.6098]]}}, "notes_on_the_results": {"notes": ["Another structure of this formula, one from Alexandria in space group P-1, lies 15 meV per atom below the crystal. That structure has a formation energy of −0.111 eV per atom and 18.2 Å³ per atom, and is listed with 5 atoms in its primitive cell. On its own mesh of k-points, that structure's gap is zero in r²SCAN.", "No lower state came from starting with parallel spins."]}, "run_times": {"relaxation_and_ground_state": ["The learned potential PET-MAD, first guess at the structure, which DFT may not use (10 atoms): 19 s on 4 vCPUs (AMD EPYC).", "r²SCAN single point, 5 runs (10 atoms): from 16 s (200 k-points, light settings) to 44 s (480 k-points) on 4 vCPUs (Intel Xeon), summing to 2.4 min.", "r²SCAN relaxation, 2 runs (10 atoms): 15 s (200 k-points, 6 steps) and 20 s (480 k-points, 5 steps) on 16 vCPUs (Intel Xeon).", "r²SCAN single point with band energies (10 atoms, 240 k-points, bands at 233 k-points): 10 s on 16 vCPUs (AMD EPYC).", "r²SCAN single point with density of states (10 atoms, 135 k-points, 1,080-point k-mesh for the density of states): 9 s on 16 vCPUs (AMD EPYC).", "r²SCAN+SOC single point with density of states (10 atoms, 135 k-points, 1,080-point k-mesh for the density of states): 34 s on 16 vCPUs (Intel Xeon).", "Together these used 34 vCPU-minutes."]}}